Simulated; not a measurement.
{"formula": "ScHfAg4", "space_group": "P4/mmm", "property": "orbital make-up of the electronic states", "method": {"name": "r²SCAN, with Löwdin's projections of the states", "program": "our DFT code", "known_error": "In our tests on 61 crystals, our DFT code and VASP agreed within 0.05 eV on a centre and 1 point on a share nine times in ten, but another choice of orbitals often changes a share by 10 to 60% of itself, and typically moves a centre by 0.1 eV, or by 0.3 for an early metal's d and 0.7 for a metal's p."}, "notes": ["Our DFT code projects the states on free atoms' orbitals, made orthogonal by Löwdin's method, and our own script averages over energy, so counts and shares are approximate.", "A shell's centre is the mean energy of the middle 80% of its filled states, over all its element's atoms, and its marks are the means around their 10% and 90% points. Its count includes its share of the bonds, so a formally empty shell has one too.", "Energies are from the Fermi level, and states are counted down to −12 eV, or −17 for Sc 3d and Hf 5d. A shell may have gaps between its marks, so its centre is a mean and needn't be a level. Weight in a distant band can pull a mark far out, and the centre too.", "Densities of states are of both spins, and are converged to about 5%, except beside narrow peaks and in dips. Those at the Fermi level are averaged over about 0.1 eV, so beside a steep edge they take in its tail.", "The rest of the states lies in shells that aren't named, such as most elements' outer s, or in no orbital, as between the atoms. Most metals' empty p shells aren't projected on, so their neighbours' counts and shares take in part of that weight.", "The d shell of Sc is wide enough to take in part of the neighbours' states, so its weight in the filled states and at the Fermi level can be too high.", "These states are calculated without spin–orbit coupling, which would split Hf 5d.", "The remaining notes are on the crystal's structure and ground state.", "r²SCAN can give a metal moments that are too large, or that the real one lacks, and can choose the wrong order."], "caution": "The crystal's structure or ground state is in some doubt; see the notes after the results.", "structure": {"cell": {"a": 3.523, "c": 8.917}, "sites": [["Sc", "1a", 0, 0, 0], ["Hf", "1d", 0.5, 0.5, 0.5], ["Ag", "2g", 0, 0, 0.3303], ["Ag", "2h", 0.5, 0.5, 0.168]], "relaxed_in": "r²SCAN", "starting_structure": "a calculated one from the Open Quantum Materials Database"}, "values": {"filled_shells": {"Sc 3d": {"electrons_per_atom": 1.9, "centre_eV": -2.07, "lower_mark_eV": -5.9, "upper_mark_eV": -0.4}, "Hf 5d": {"electrons_per_atom": 3.2, "centre_eV": -2.32, "lower_mark_eV": -6.1, "upper_mark_eV": -0.3}, "Ag 4d": {"electrons_per_atom": 9.7, "centre_eV": -5.43, "lower_mark_eV": -6.4, "upper_mark_eV": -4.4}}, "states_at_the_fermi_level_per_eV_per_atom": 0.27, "mean_states_per_eV_per_atom_in_ranges_from_the_fermi_level": {"−1.5 to 0 eV": 0.46, "−0.3 to 0 eV": 0.47, "0 to 0.3 eV": 0.22, "0 to 1.5 eV": 0.68}, "shares_at_the_fermi_level_percent": {"Hf 5d": 40, "Sc 3d": 24, "Ag 4d": 6, "the rest": 31}, "states_at_the_fermi_level_per_eV_per_atom_of_its_element": {"Sc 3d": 0.39, "Hf 5d": 0.65, "Ag 4d": 0.025}}, "ground_state": {"method": "r²SCAN", "program": "our DFT code", "energy_above_hull_meV_per_atom": 37, "magnetic_order": "antiferromagnetic", "kind_of_order_is_decided_in_this_method": false}, "notes_on_the_results": {"notes": ["Within 1.5 eV of the Fermi level the density of states, per eV and atom and averaged over about 0.1 eV, is highest (1.74) at +1.45 eV. Within 1.5 eV of the Fermi level it is lowest (0.20) at +0.15 eV.", "The remaining notes are on the crystal's structure and ground state.", "The magnetic order is undecided, since the lowest states are too close to rank with confidence."]}, "run_times": {"this_property": ["Our DFT code, r²SCAN single point with density of states (12 atoms, 300 k-points, 1,444-point k-mesh for the density of states, spin-polarised): 74 s on 16 vCPUs (AMD EPYC)."]}}